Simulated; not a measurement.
{"material": "amorphous SiO₂/largely crystalline HfO₂ with an oxide layer of 50% C and 50% Gd", "family": "dipole layers between amorphous silica and largely crystalline hafnia", "design": {"dopant": "Gd", "codopant": "C", "share": 50}, "added_cations_1e14_per_cm2": {"C": 3.63, "Gd": 3.63}, "method": "Learned potentials made this structure. NEP89 quenched the two films, and PET-MAD relaxed them, and then, with every mass set to 25 u, melted the middle of the stack at 5000 K, held it at 3200 K for 4.5 ps, cooled it to 1400 K in 9 ps and then to 100 K, and relaxed it. r²SCAN in VASP at 420 eV (PAW, Γ point, dipole correction) then relaxed it for up to 12 steps, towards 0.12 eV/Å. Atoms tagged 0 stayed where the potentials put them, and those tagged 2 moved as one body. A threshold shift is the vacuum step of a blank, which is the same stack with a layer of HfO₂, less this stack's. The learned potential is poor for open 4f shells, so it melted Y in place of Gd, and only the DFT relaxation tells the two apart. There Gd is trivalent, with its 4f electrons held in the core, so their levels are left out of the gap. In trials with C alone, no chain of bonds joined the silica to the hafnia in 12 of 16 cells. The shift of such a cell is that of two separate faces with the oxide between them, and not of a bonded gate stack. About half of the carbon was free CO₂. Our DFT code has no PAW file of Eu, Gd or Yb with 4f in the core, so VASP calculated these cells. The undoped ones are our DFT code's.", "check_against_measurements": "This method missed its check: for six elements, differences between mean shifts were 0.32 V off, where 0.25 was allowed and predicting no change gives 0.44. That supports a large change's direction, and not its size. The other quantities are unchecked. No measured shift was compared for C. Measured with Gd alone, in other stacks: about −0.35 V from a cap of unknown dose, though +0.11 V without the gate's silicon overlayer (Caraveo-Frescas et al., Applied Physics Letters, 2012).", "limits": "There is no silicon channel, gate metal or fixed charge, and the layer was put at the interface by hand. The potentials have no explicit long-range electrostatics. PET-MAD's energies favour large dipoles more than r²SCAN's do, so it probably exaggerates differences between layers. The slab's free faces can set its gap. The melt's height is fixed by an assumed volume for each oxide, which the added thickness mostly repeats.", "note": "This is one small glass. Its step scatters from glass to glass by 0.6 to 1.2 V, depending on the layer, so only the mean of many is a prediction. A state's shares are of its weight inside VASP's PAW spheres, and another division would give other shares.", "zero_of_the_shifts": "The blank only adds HfO₂ to HfO₂, which should shift nothing, yet its vacuum step lies 0.26 ± 0.05 V from that of the stack with no layer, for an unknown cause. So the zero of these shifts is unsure by about that much, and those from the blank were mostly more negative than the measured ones.", "threshold_shift_of_all_cells_V": {"mean": -0.53, "standard_error": 0.09, "cells": 125, "mean_from_the_stack_with_no_layer": -0.276}, "r2SCAN": {"vacuum_step_hafnia_less_silica_eV": -1.054, "slab_gap_eV": 4.483, "highest_filled_state_shares": {"Si": 0.0, "O": 0.95, "Hf": 0.05, "C": 0.0, "Gd": 0.0}, "lowest_empty_state_shares": {"Si": 0.0, "O": 0.14, "Hf": 0.85, "C": 0.0, "Gd": 0.01}, "threshold_shift_V": -0.787, "largest_force_left_eV_per_angstrom": 0.471, "dopants": {"C": {"effective_coordination_number": 2.49, "oxygen_bond_angstrom": 1.225, "share_of_its_oxygens_on_Si": 0.0, "share_of_its_oxygens_on_Hf": 0.5}, "Gd": {"effective_coordination_number": 5.53, "oxygen_bond_angstrom": 2.281, "share_of_its_oxygens_on_Si": 0.17, "share_of_its_oxygens_on_Hf": 0.83}}, "Si_O_Si_bridges": 45, "oxygens_on_one_Si": 6, "O_O_bonds": 0}, "structure_from_the_learned_potentials": {"cell_angstrom": [10.5, 10.5, 30.0], "elements": "Si O O O O Si Si O O O Si O Si O O Si Si O Si Si O O O O O O O Si O O Si O O O O O O O Si O Si Si O O Si O Si O O O O Si O O O O Si O O O Si O O Si O O Si O O Si Si Si O O O O Hf O O Hf Hf O O O O O Hf O O O O O Hf O O O Hf O O O O O O Hf O O Hf Hf Hf O O O O O Hf O O Hf Hf Hf O O Hf O O Hf O O O O Hf Hf O O Hf O Hf O Hf Hf O Hf Hf O C C O O C O O Gd O Gd Gd O O Gd O O O O O O O C", "tags": "1111101001001000110101010100110100111100100110101001001000011110010110111121112112111211121211222122111121221212211111122222212121221122221222221111111111111111111111", "positions_angstrom": [[7.027, 3.145, 12.279], [5.849, 9.861, 14.13], [2.538, 8.728, 11.16], [7.491, 9.451, 12.132], [7.488, 4.7, 12.491], [1.683, 9.349, 6.03], [9.069, 7.035, 9.679], [3.358, 4.165, 8.625], [4.925, 0.256, 5.787], [8.399, 8.503, 9.888], [9.61, 0.079, 6.214], [5.833, 0.377, 8.254], [1.845, 1.802, 12.821], [0.012, 7.313, 8.906], [5.95, 8.423, 5.458], [5.747, 9.278, 8.524], [8.734, 2.113, 10.029], [1.623, 2.877, 11.628], [7.364, 8.308, 6.302], [4.477, 1.789, 11.528], [2.105, 6.207, 7.873], [10.222, 4.512, 12.294], [8.967, 1.576, 6.036], [10.418, 7.806, 20.212], [4.511, 8.769, 7.578], [5.168, 8.773, 9.924], [7.072, 8.589, 7.885], [4.584, 9.181, 5.984], [8.945, 0.594, 10.617], [1.23, 0.313, 12.419], [1.116, 0.447, 8.335], [3.437, 1.61, 12.776], [8.209, 4.13, 6.726], [3.106, 8.949, 5.306], [8.999, 6.044, 14.082], [0.426, 5.747, 16.351], [10.056, 3.04, 10.127], [5.351, 0.397, 11.647], [8.014, 2.541, 6.958], [8.266, 6.064, 8.626], [5.678, 9.726, 15.734], [0.682, 6.831, 7.501], [0.907, 7.991, 6.423], [10.235, 9.042, 11.556], [5.883, 9.614, 12.512], [1.533, 2.036, 8.32], [8.736, 9.537, 11.07], [8.243, 2.182, 8.53], [1.413, 5.014, 10.158], [2.145, 10.183, 7.341], [6.48, 2.259, 6.55], [1.212, 9.686, 11.248], [10.131, 0.107, 7.771], [10.202, 5.732, 6.845], [4.03, 5.709, 13.821], [7.892, 6.78, 6.133], [8.597, 5.654, 7.076], [3.987, 2.076, 7.36], [8.492, 9.428, 5.894], [9.03, 6.417, 11.19], [0.572, 3.922, 11.036], [3.612, 6.58, 10.097], [5.41, 3.028, 12.044], [5.31, 1.259, 6.991], [0.48, 10.253, 5.336], [3.758, 1.988, 10.03], [3.064, 2.584, 8.558], [1.211, 10.43, 9.828], [4.88, 8.294, 12.231], [2.675, 5.5, 9.193], [4.001, 8.035, 10.826], [8.918, 5.473, 12.542], [4.694, 6.616, 18.446], [9.519, 9.869, 14.885], [2.01, 9.3, 22.88], [2.486, 9.378, 15.218], [6.528, 7.649, 17.627], [0.526, 9.112, 17.348], [9.008, 9.3, 22.878], [8.916, 5.932, 16.065], [1.792, 6.579, 20.556], [3.76, 8.974, 24.692], [3.823, 0.084, 21.072], [9.062, 5.396, 18.843], [7.529, 2.775, 10.798], [2.005, 1.327, 22.678], [8.84, 6.544, 20.465], [2.538, 0.267, 18.569], [3.638, 5.722, 20.965], [5.509, 4.048, 22.878], [9.323, 1.605, 16.294], [9.01, 4.052, 22.882], [5.574, 10.479, 20.183], [8.519, 2.772, 19.314], [3.758, 1.281, 24.633], [0.258, 6.533, 24.643], [3.76, 10.413, 23.162], [0.389, 0.08, 20.956], [7.259, 6.532, 24.638], [2.01, 4.052, 22.877], [0.106, 5.338, 21.027], [7.404, 0.121, 20.988], [2.366, 8.18, 19.546], [4.022, 1.622, 17.74], [0.261, 3.722, 24.692], [8.574, 7.736, 16.908], [5.508, 7.828, 24.268], [0.258, 10.415, 23.163], [3.679, 4.709, 18.294], [7.257, 3.722, 24.694], [3.006, 2.922, 19.02], [0.258, 8.976, 24.692], [9.006, 1.328, 22.682], [1.724, 5.239, 19.054], [5.566, 6.161, 20.411], [5.571, 1.492, 18.926], [7.05, 9.739, 16.636], [9.116, 1.217, 20.412], [0.691, 9.411, 19.263], [9.008, 7.828, 24.269], [9.01, 6.579, 22.684], [3.76, 6.532, 24.64], [5.508, 2.576, 24.268], [5.506, 1.327, 22.682], [0.258, 1.282, 24.635], [10.489, 4.06, 19.262], [7.257, 8.973, 24.693], [4.575, 0.257, 16.358], [5.506, 6.575, 22.685], [2.222, 7.02, 16.658], [9.009, 2.577, 24.268], [2.008, 7.829, 24.272], [1.316, 7.883, 13.892], [0.271, 2.577, 20.506], [0.259, 5.167, 23.169], [5.51, 9.298, 22.876], [3.76, 5.166, 23.167], [7.259, 1.281, 24.639], [9.206, 9.716, 16.752], [7.259, 5.164, 23.166], [2.007, 6.579, 22.687], [2.009, 2.577, 24.264], [7.26, 10.415, 23.165], [3.758, 3.723, 24.692], [5.094, 6.116, 14.026], [1.887, 8.618, 14.566], [2.462, 4.837, 16.567], [0.13, 3.0, 17.445], [9.608, 2.773, 16.731], [7.144, 7.389, 19.612], [8.778, 3.747, 16.433], [9.544, 1.239, 13.997], [5.12, 8.236, 16.197], [2.205, 1.527, 20.508], [6.926, 3.715, 18.106], [9.374, 10.473, 18.826], [6.161, 6.514, 14.239], [3.368, 8.679, 17.609], [7.039, 5.73, 16.966], [4.771, 3.396, 17.13], [7.728, 2.201, 13.366], [0.99, 2.166, 14.104], [5.314, 9.112, 18.829], [7.293, 5.346, 21.119], [5.461, 4.447, 19.461], [1.71, 5.877, 16.522]]}, "structure_after_r2SCAN": {"cell_angstrom": [10.5, 10.5, 30.0], "elements": "Si O O O O Si Si O O O Si O Si O O Si Si O Si Si O O O O O O O Si O O Si O O O O O O O Si O Si Si O O Si O Si O O O O Si O O O O Si O O O Si O O Si O O Si O O Si Si Si O O O O Hf O O Hf Hf O O O O O Hf O O O O O Hf O O O Hf O O O O O O Hf O O Hf Hf Hf O O O O O Hf O O Hf Hf Hf O O Hf O O Hf O O O O Hf Hf O O Hf O Hf O Hf Hf O Hf Hf O C C O O C O O Gd O Gd Gd O O Gd O O O O O O O C", "tags": "1111101001001000110101010100110100111100100110101001001000011110010110111121112112111211121211222122111121221212211111122222212121221122221222221111111111111111111111", "positions_angstrom": [[6.977, 3.252, 12.239], [5.915, 10.046, 13.896], [2.541, 8.726, 11.164], [7.484, 9.389, 11.999], [7.402, 4.817, 12.401], [1.683, 9.349, 6.03], [9.064, 7.064, 9.648], [3.358, 4.165, 8.625], [4.925, 0.256, 5.787], [8.462, 8.563, 9.801], [9.61, 0.079, 6.214], [5.833, 0.377, 8.254], [1.917, 1.8, 12.83], [0.012, 7.313, 8.906], [5.95, 8.423, 5.458], [5.747, 9.278, 8.524], [8.753, 2.142, 10.025], [1.636, 2.896, 11.668], [7.364, 8.308, 6.302], [4.495, 1.788, 11.45], [2.105, 6.207, 7.873], [10.127, 4.469, 12.226], [8.967, 1.576, 6.036], [10.471, 7.786, 19.784], [4.511, 8.769, 7.578], [5.174, 8.749, 9.911], [7.072, 8.589, 7.885], [4.584, 9.181, 5.984], [8.961, 0.644, 10.688], [1.246, 0.353, 12.364], [1.116, 0.447, 8.335], [3.502, 1.564, 12.728], [8.209, 4.13, 6.726], [3.106, 8.949, 5.306], [8.976, 6.089, 13.977], [0.521, 5.769, 15.995], [10.119, 2.992, 10.105], [5.396, 0.419, 11.456], [8.014, 2.541, 6.958], [8.266, 6.064, 8.626], [5.754, 9.772, 15.46], [0.682, 6.831, 7.501], [0.907, 7.991, 6.423], [10.255, 9.048, 11.529], [5.9, 9.634, 12.344], [1.533, 2.036, 8.32], [8.771, 9.546, 11.028], [8.243, 2.182, 8.53], [1.412, 5.01, 10.152], [2.145, 10.183, 7.341], [6.48, 2.259, 6.55], [1.226, 9.695, 11.234], [10.131, 0.107, 7.771], [10.202, 5.732, 6.845], [2.99, 5.202, 13.101], [7.892, 6.78, 6.133], [8.597, 5.654, 7.076], [3.987, 2.076, 7.36], [8.492, 9.428, 5.894], [9.038, 6.48, 11.158], [0.586, 3.915, 11.032], [3.607, 6.579, 10.093], [5.38, 3.077, 11.917], [5.31, 1.259, 6.991], [0.48, 10.253, 5.336], [3.719, 1.977, 10.002], [3.064, 2.584, 8.558], [1.221, 10.411, 9.808], [4.883, 8.312, 12.198], [2.675, 5.5, 9.193], [3.995, 8.031, 10.814], [8.873, 5.508, 12.468], [4.755, 6.563, 18.021], [9.417, 9.906, 14.469], [2.068, 9.259, 22.373], [2.482, 9.338, 14.786], [6.535, 7.567, 17.261], [0.509, 9.022, 16.883], [9.066, 9.259, 22.371], [8.987, 5.91, 15.942], [1.851, 6.584, 20.084], [3.818, 8.933, 24.186], [3.861, 0.029, 20.582], [9.252, 5.45, 18.32], [7.593, 2.859, 10.803], [2.063, 1.286, 22.171], [8.909, 6.516, 19.995], [2.459, 0.247, 18.091], [3.696, 5.687, 20.487], [5.567, 4.007, 22.371], [9.347, 1.552, 15.975], [9.068, 4.011, 22.375], [5.606, 10.482, 19.705], [8.516, 2.727, 18.846], [3.816, 1.24, 24.126], [0.316, 6.492, 24.136], [3.818, 10.372, 22.655], [0.422, 0.055, 20.477], [7.317, 6.491, 24.131], [2.068, 4.011, 22.37], [0.179, 5.314, 20.539], [7.439, 0.124, 20.491], [2.401, 8.179, 19.09], [3.883, 1.627, 17.246], [0.32, 3.681, 24.185], [8.524, 7.759, 16.575], [5.566, 7.786, 23.761], [0.316, 10.374, 22.656], [3.728, 4.697, 17.805], [7.316, 3.681, 24.187], [2.926, 2.952, 18.509], [0.316, 8.934, 24.184], [9.064, 1.287, 22.175], [1.804, 5.281, 18.567], [5.636, 6.048, 19.95], [5.454, 1.461, 18.418], [7.092, 9.907, 16.366], [9.155, 1.213, 19.942], [0.711, 9.379, 18.786], [9.066, 7.787, 23.762], [9.068, 6.538, 22.177], [3.818, 6.49, 24.133], [5.566, 2.535, 23.761], [5.564, 1.286, 22.175], [0.316, 1.24, 24.128], [10.63, 4.073, 18.793], [7.315, 8.932, 24.186], [4.513, 0.151, 16.044], [5.564, 6.534, 22.178], [2.396, 6.965, 16.162], [9.067, 2.535, 23.761], [2.066, 7.788, 23.765], [1.11, 7.792, 13.721], [0.282, 2.582, 20.034], [0.317, 5.126, 22.662], [5.568, 9.257, 22.369], [3.818, 5.124, 22.66], [7.318, 1.24, 24.132], [9.197, 9.718, 16.351], [7.317, 5.123, 22.66], [2.066, 6.538, 22.18], [2.067, 2.536, 23.757], [7.318, 10.374, 22.658], [3.817, 3.682, 24.185], [4.035, 5.402, 13.587], [1.773, 8.55, 14.286], [2.525, 4.769, 16.07], [0.224, 2.932, 17.06], [9.67, 2.723, 16.382], [7.193, 7.334, 19.216], [8.861, 3.708, 16.08], [9.561, 1.311, 13.653], [5.271, 8.231, 15.786], [2.226, 1.505, 20.031], [6.879, 3.504, 17.569], [9.427, 10.461, 18.37], [5.071, 5.623, 14.07], [3.415, 8.688, 17.162], [7.071, 5.659, 16.659], [4.708, 3.336, 16.628], [7.635, 2.344, 13.372], [1.08, 2.129, 14.13], [5.365, 9.049, 18.433], [7.383, 5.268, 20.616], [5.468, 4.348, 18.976], [1.809, 5.844, 16.065]]}, "run_times": ["melt and quench of 2 cells with the learned potential PET-MAD, 64 runs (166 atoms): 3,452 to 7,091 s each on 4 vCPUs (AMD EPYC).", "r²SCAN relaxation in VASP, 126 runs (166 atoms): 1,033 to 8,499 s each on 16 vCPUs (AMD EPYC, Intel Xeon).", "HSE06 single point in VASP, 4 runs (166 atoms): 1,476 to 3,916 s each on 16 vCPUs (AMD EPYC)."]}